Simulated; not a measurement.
{"formula": "C14H15NO5", "space_group": "P1", "property": "band gap", "method": {"name": "HSE06, without phonons or spin–orbit coupling, but for the values that name the coupling", "program": "dft", "known_error": ""}, "notes": ["Coordinates of k are in the reciprocal axes of the conventional cell."], "values": {"band_gap_eV": 3.67, "gap_type": "direct", "valence_top_at": "zone-boundary point k = (0.5, 0.5, 0)", "conduction_bottom_at": "zone-boundary point k = (0.5, 0.5, 0)", "least_direct_gap_eV": 3.67, "band_gap_with_spin_orbit_eV": 3.67}, "structure": {"cell": {"a": 5.208, "b": 5.815, "c": 10.279, "alpha": 88, "beta": 76.31, "gamma": 80.93}, "sites": [["C", "1a", 0, 0, 0], ["C", "1a", 0.0086, 0.8407, 0.8957], ["C", "1a", 0.2326, 0.7085, 0.2673], ["C", "1a", 0.247, 0.5404, 0.1702], ["C", "1a", 0.3853, 0.0603, 0.344], ["C", "1a", 0.4163, 0.8661, 0.2474], ["C", "1a", 0.4448, 0.5284, 0.054], ["C", "1a", 0.4644, 0.1697, 0.5626], ["C", "1a", 0.5679, 0.3973, 0.5119], ["C", "1a", 0.5938, 0.071, 0.675], ["C", "1a", 0.617, 0.8457, 0.1296], ["C", "1a", 0.6347, 0.6805, 0.0302], ["C", "1a", 0.8363, 0.6836, 0.9083], ["C", "1a", 0.8546, 0.5194, 0.7973], ["H", "1a", 0.0064, 0.5558, 0.7093], ["H", "1a", 0.1007, 0.4226, 0.1854], ["H", "1a", 0.1647, 0.8472, 0.8056], ["H", "1a", 0.1751, 0.1135, 0.3924], ["H", "1a", 0.2468, 0.2031, 0.5969], ["H", "1a", 0.4497, 0.3991, 0.9799], ["H", "1a", 0.4659, 0.2096, 0.2931], ["H", "1a", 0.4895, 0.8307, 0.4948], ["H", "1a", 0.5137, 0.1769, 0.765], ["H", "1a", 0.5541, 0.8942, 0.6988], ["H", "1a", 0.6625, 0.531, 0.77], ["H", "1a", 0.7325, 0.9714, 0.4124], ["H", "1a", 0.8105, 0.0652, 0.6451], ["H", "1a", 0.907, 0.3403, 0.8293], ["H", "1a", 0.9362, 0.5897, 0.3919], ["O", "1a", 0.0402, 0.7263, 0.3812], ["O", "1a", 0.1511, 0.1399, 0.9985], ["O", "1a", 0.441, 0.5804, 0.5702], ["O", "1a", 0.7795, 0.3769, 0.4203], ["O", "1a", 0.7948, 0.9981, 0.1145], ["N", "1a", 0.5295, 0.9944, 0.453]], "relaxed_in": "r²SCAN+rVV10", "starting_structure": "a measured one from the Crystallography Open Database"}, "ground_state": {"method": "r²SCAN+rVV10", "program": "dft", "energy_above_hull_meV_per_atom": 164, "band_gap_eV": 2.98, "magnetic_order": "none"}, "notes_on_the_results": {"notes": ["Spin–orbit coupling doesn't change the gap in r²SCAN on this structure, and so is taken not to change HSE06's."]}, "run_times": {"this_property": ["HSE06 single point with band energies (35 atoms, 32 k-points, bands at 5 k-points): 27 s on 16 vCPUs (AMD EPYC).", "r²SCAN single point, 2 runs (35 atoms): 8 s (32 k-points) and 19 s (140 k-points) on 16 vCPUs (AMD EPYC).", "r²SCAN single point with band energies, 2 runs (35 atoms, 32 k-points): 10 s (bands at 38 k-points) and 19 s (bands at 132 k-points) on 16 vCPUs (AMD EPYC).", "r²SCAN+SOC single point with band energies (35 atoms, 32 k-points, with a search for the band edges over many further k-points): 55 s on 16 vCPUs (AMD EPYC).", "Together these used 37 vCPU-minutes.", "Of these, the runs added for a study of the band edges with spin–orbit coupling (methods run: r²SCAN, r²SCAN+SOC) used 30 vCPU-minutes.", "A calculation may also rest on runs that weren't added for it."]}}